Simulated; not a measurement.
{"formula": "InTiSe2", "space_group": "P-6m2", "property": "relaxed structure and formation energy", "method": {"name": "r²SCAN", "program": "dft", "known_error": "On compounds other than oxides and halides in our tests, it missed measured formation enthalpies by 0.06 eV per atom and volumes by 1.6% on average. Its competing phases and elements may have used any of our builds. Put on one zero, their energies agreed within 0.13 meV per atom in nine of ten, but about one magnetic run in fifty ended in another state."}, "notes": ["A learned potential took the relaxation's first steps, and DFT finished it. No distortion of lower symmetry was looked for, except any that an order of spins or orbitals brings, so the crystal may be unstable against one.", "The hull is built from a list of measured and predicted phases of these elements, in the same method. Most of those were relaxed by a learned potential and then loosely by DFT, which in a few left the potential's cell as it was.", "In our tests the cohesive energies of 22 transition metals missed by 0.4 eV per atom on average, and a compound carries its elements' errors in proportion.", "The states at the Fermi level are averaged over about 0.1 eV.", "Our list of phases has no other structure of this formula, so none was compared.", "Without a U, r²SCAN can turn an insulating sulfide or selenide with moments into a metal, as r²SCAN did GaV₄S₈ in our tests, though most such metals had no gap in HSE06 either.", "r²SCAN can give a metal moments that are too large, or that the real one lacks, and can choose the wrong order."], "caution": "Some of these results are doubtful; see the notes after them.", "values": {"formation_energy_eV_per_atom": -0.936, "energy_above_hull_meV_per_atom": 88, "cohesive_energy_eV_per_atom": 3.97, "band_gap_eV": 0.0, "states_at_fermi_level_per_eV_per_atom": 0.51, "unenhanced_sommerfeld_coefficient_mJ_per_K2_per_mol_of_atoms": 1.21, "density_g_per_cm3": 5.55, "volume_Å3_per_atom": 23.98, "magnetic_order": "ferromagnetic", "kind_of_order_is_decided_in_this_method": false, "net_moment_μB_per_formula_unit": 0.55, "dimensions_of_bonding": 3, "is_polar": false, "nearest_neighbours_Å": {"Ti–Se": 2.56, "In–Se": 2.97}, "neighbours": {"In": "2 Se at 2.97 Å (180° apart) and 6 In at 3.49 Å", "Ti": "6 Se at 2.56 Å and 6 Ti at 3.49 Å [TiSe₆ trigonal prism]", "Se": "3 Ti at 2.56 Å and 1 In at 2.97 Å"}, "lowest_mixture_of_other_formulas": [{"formula": "Ti3Se4", "space_group": "P6_3/m", "share_of_atoms": 0.583, "formation_energy_eV_per_atom": -1.366, "structure_is_from": "the Materials Project"}, {"formula": "InSe", "space_group": "P6_3/mmc", "share_of_atoms": 0.333, "formation_energy_eV_per_atom": -0.682, "structure_is_from": "the Materials Project"}, {"formula": "In", "share_of_atoms": 0.083}], "energy_above_that_mixture_meV_per_atom": 88}, "structure": {"cell": {"a": 3.487, "c": 9.106}, "sites": [["In", "1a", 0, 0, 0], ["Ti", "1d", "1/3", "2/3", 0.5], ["Se", "2g", 0, 0, 0.3262]], "relaxed_in": "r²SCAN", "before_relaxation": {"source": "a calculated one from the Open Quantum Materials Database", "space_group": "P-6m2", "cell": {"a": 3.485, "c": 9.207}, "sites": [["In", "1a", 0, 0, 0], ["Ti", "1d", "1/3", "2/3", 0.5], ["Se", "2g", 0, 0, 0.3269]]}}, "notes_on_the_results": {"notes": ["Through its 6 Se, Ti shares edges with 6 Ti. That count leaves out In.", "The formation energy is relative to tetragonal In, ω-Ti (lower in r²SCAN than its usual form) and trigonal Se.", "The magnetic order is undecided, since the lowest states are too close to rank with confidence."]}, "run_times": {"relaxation_and_ground_state": ["The learned potential PET-MAD, first guess at the structure, which DFT may not use (4 atoms): 10 s on 4 vCPUs (AMD EPYC).", "r²SCAN single point, 13 runs: from 7 s (4 atoms, 400 k-points, light settings) to 29 s (8 atoms, 96 k-points, spin-polarised, light settings) on 4 vCPUs (Intel Xeon), summing to 3.1 min.", "r²SCAN single point, 4 runs (spin-polarised): from 24 s (16 atoms, 144 k-points, light settings) to 1.8 min (16 atoms, 800 k-points) on 16 vCPUs (Intel Xeon), summing to 3.3 min.", "r²SCAN relaxation (4 atoms, 484 k-points, spin-polarised, 6 steps): 23 s on 4 vCPUs (Intel Xeon).", "r²SCAN relaxation, 5 runs (spin-polarised): from 53 s (4 atoms, 2,888 k-points, 6 steps) to 7.0 min (16 atoms, 800 k-points, 11 steps) on 16 vCPUs (Intel Xeon), summing to 12 min.", "r²SCAN single point with band energies (4 atoms, 3,200 k-points, bands at 220 k-points, spin-polarised): 24 s on 16 vCPUs (Intel Xeon).", "Together these used 4.3 vCPU-hours."]}}